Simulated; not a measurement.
{"formula": "Ca4Au2Ge", "space_group": "R-3m", "property": "Mössbauer parameters", "of": {"nucleus": "197Au"}, "method": {"name": "r²SCAN", "program": "dft", "known_error": "Those of linear gold(I) were 11 to 38% too small, and those of square-planar gold(III) up to 1.9 mm/s off, most of all where the measured one is near zero."}, "notes": ["Spin–orbit coupling is left out, which can move the gradients at and beside Au. In our tests it moved some heavy elements' by next to nothing, and Bi's in Bi₂Se₃ by over half.", "The line was fitted to shifts from −1.47 to +2.45 mm/s, so one outside that range may be further off."], "structure": {"cell": {"a": 5.062, "c": 25.195}, "sites": [["Ca", "6c", 0, 0, 0.1243], ["Ca", "6c", 0, 0, 0.3744], ["Au", "6c", 0, 0, 0.2463], ["Ge", "3a", 0, 0, 0]], "relaxed_in": "r²SCAN", "starting_structure": "a calculated one from the Alexandria database"}, "values": {"sites": {"Au": {"isomer_shift_mm_per_s": null, "quadrupole_splitting_mm_per_s": -0.29, "Vzz_1e21_V_per_m2": -2.69, "asymmetry": 0, "Vzz_axis": "along c (towards a neighbouring Ca)"}}}, "ground_state": {"method": "r²SCAN", "program": "dft", "energy_above_hull_meV_per_atom": 84, "magnetic_order": "none"}, "notes_on_the_results": {"notes": ["The parameters are for atoms at rest. Velocities are for the γ ray of 77.3 keV. The splitting has the sign of eQVzz, for the ground level's tabulated quadrupole moment Q of +547 mb (Stone, IAEA, INDC(NDS)-0833, 2021).", "At Au the isomer shift comes out as +7.24 mm/s.", "At Au, a coarser mesh of k-points changes the quadrupole splitting by 0.02 mm/s.", "By Löwdin's projections in the DFT code, Au's d orbitals hold 9.70 electrons, and dxy + dx²−y² − (dxz + dyz)/2 − dz² is 0.00, with z along the axis of Vzz. These counts move charge from anions to cations, so they compare only between sites with like neighbours, and to about 0.03 electron. A positive imbalance makes Vzz more positive, but uneven p orbitals, which aren't counted, often outweigh it.", "The isomer shift is against a source in Pt, from the density at the nucleus by a straight line that is fitted to the measured shifts of 12 sites. It misses those by nearly a fifth of their range, so the shift isn't given as a value."]}, "run_times": {"this_property": ["r²SCAN single point with electric field gradients (7 atoms, 2,048 k-points): 2.2 min on 4 vCPUs (Intel Xeon).", "r²SCAN single point with electric field gradients on a coarser k-mesh as a check (7 atoms, 1,323 k-points): 36 s on 4 vCPUs (Intel Xeon).", "r²SCAN single point (7 atoms, 500 k-points): 9 s on 4 vCPUs (AMD EPYC).", "Together these used 12 vCPU-minutes."]}}